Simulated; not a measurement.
{"material": "Cd₀.₂₅Mg₀.₇₅S/Ge on GaAs(110)", "family": "junctions between semiconductors of different families", "design": {"substrate": "GaAs", "face": "110", "first": "Cd0.25Mg0.75S", "second": "Ge"}, "junction": "Cd₀.₂₅Mg₀.₇₅S/Ge on GaAs(110)", "substrate": "GaAs", "face": "110", "method": "VASP. Each layer is strained to the substrate's lattice and relaxed in r²SCAN+rVV10. Its band edges are HSE06's, plus the shift that spin–orbit coupling gives the valence edge in r²SCAN. A superlattice of the two, relaxed in r²SCAN, lines them up. An alloy's conduction edge is the centre of its lowest unfolded valley. Its valence edge comes from the centre of its cell's three top levels, split again by the standard three-band formula, with its parents' calculated splitting under this strain and the cell's own strength of spin–orbit coupling.", "check_against_measurements": {"summary": "Against 14 measured junctions between families, the barrier for holes missed by 0.38 eV on average and by up to 0.75. Ten have germanium or its tin alloy as one side, six of them from one laboratory, and all ten steps came out too large in size. Only two join a III–V to a II–VI, and both came out about 0.2 eV too small. The other two, with silicon and copper chloride, came out 0.6 eV too small, and silicon-rich layers were left out of these rules after that was seen. Ten were measured on (001), where the offset depends on the interface's make-up, and all were calculated on (110). Barriers for electrons missed by 0.34 on average, their changes were no better than predicting none, and the gaps weren't scored.", "properties": {"barrier for holes": {"bar": "missed, with values 0.38 eV off on average against a bar of 0.34, though its error in a change is 0.17 where predicting no change has 0.49", "least_change_taken_as_resolved": "0.65 eV"}}, "failed": {"barrier for electrons": "an error in a change of 0.34 eV, against a bar of 0.17 and 0.33 for predicting no change"}}, "limits": "The atoms are at rest and the interfaces abrupt. Each layer is taken as coherent and uniform, whether or not it could be grown so. This method's gaps are mostly too small, by up to about 0.3 eV in cubic III–V compounds, 0.5 in cubic II–VI ones and 0.9 in ZnO, so it can close a narrow gap that is really open. Real interfaces between families mix and dope each other, which is left out. Against the centre of the top levels in cells of 256 atoms, in r²SCAN without spin–orbit coupling, an alloy's valence edge was mostly within 0.04 eV, but up to 0.12 too low in alloys of very unlike anions, whose highest, partly localised level lay up to 0.18 above it. The small cell also mixes the valleys, so the conduction edge can lie 0.3 eV above the cell's lowest level, and is then uncertain by about 0.1.", "definition": "A barrier is the step in energy that a carrier meets in passing from the first layer into the second, as the mean of the superlattice's two interfaces. For electrons it is the second layer's conduction edge less the first's, and for holes the first layer's valence edge less the second's.", "barriers_eV": {"HSE06": {"electrons": -0.114, "holes": -2.796}, "HSE06 with spin–orbit coupling": {"electrons": -0.114, "holes": -2.883}}, "alignment_as_calculated": "of type I, with both carriers in the second layer, though its smaller barrier is near enough to zero for the method's error to change the type", "first_layer": {"material": "Cd0.25Mg0.75S", "cell": "one special quasirandom structure of 32 atoms", "unstrained_a_by_Vegards_law_A": 5.701, "mean_strain_in_plane_percent": -0.88, "strain_along_growth_axis_percent": 0.93, "mean_tensile_stress_in_plane_GPa": -0.7, "mean_bond_lengths_A": {"Cd–S": 2.529, "Mg–S": 2.441}, "band_gap_eV": {"HSE06": 3.717, "HSE06 with spin–orbit coupling": 3.708}, "HSE06_valleys_above_conduction_edge_eV": {"Γ": [0.0], "X": [0.92, 0.91, 0.87], "Δ": [1.09, 1.09, 1.05], "L": [1.8, 1.82, 1.67, 1.7]}, "splitting_of_top_two_valence_bands_from_its_parents_under_this_strain_eV": 0.041, "small_cells_own_highest_level_above_the_valence_edge_eV": 0.066, "structure_before_relaxing": {"cell_A": [[7.992, 0.0, 0.0], [0.0, 11.302, 0.0], [0.0, 0.0, 8.105]], "symbols": ["Cd", "S", "Cd", "S", "Mg", "S", "Mg", "S", "Mg", "S", "Cd", "S", "Mg", "S", "Mg", "S", "Mg", "S", "Cd", "S", "Mg", "S", "Mg", "S", "Mg", "S", "Mg", "S", "Mg", "S", "Mg", "S"], "positions_A": [[0.0, 0.0, 1.013], [0.0, 1.413, 3.039], [1.998, 2.826, 3.039], [1.998, 4.238, 1.013], [0.0, 0.0, 5.066], [0.0, 1.413, 7.092], [1.998, 2.826, 7.092], [1.998, 4.238, 5.066], [0.0, 5.651, 1.013], [0.0, 7.064, 3.039], [1.998, 8.476, 3.039], [1.998, 9.889, 1.013], [0.0, 5.651, 5.066], [0.0, 7.064, 7.092], [1.998, 8.476, 7.092], [1.998, 9.889, 5.066], [3.996, 0.0, 1.013], [3.996, 1.413, 3.039], [5.994, 2.826, 3.039], [5.994, 4.238, 1.013], [3.996, 0.0, 5.066], [3.996, 1.413, 7.092], [5.994, 2.826, 7.092], [5.994, 4.238, 5.066], [3.996, 5.651, 1.013], [3.996, 7.064, 3.039], [5.994, 8.476, 3.039], [5.994, 9.889, 1.013], [3.996, 5.651, 5.066], [3.996, 7.064, 7.092], [5.994, 8.476, 7.092], [5.994, 9.889, 5.066]]}, "structure_after_relaxing": {"cell_A": [[7.992, 0.0, 0.0], [0.0, 11.302, 0.0], [0.0, 0.0, 8.137]], "symbols": ["Cd", "S", "Cd", "S", "Mg", "S", "Mg", "S", "Mg", "S", "Cd", "S", "Mg", "S", "Mg", "S", "Mg", "S", "Cd", "S", "Mg", "S", "Mg", "S", "Mg", "S", "Mg", "S", "Mg", "S", "Mg", "S"], "positions_A": [[-0.021, -0.006, 0.974], [-0.002, 1.339, 3.108], [2.015, 2.853, 3.062], [1.999, 4.279, 0.967], [-0.013, -0.022, 5.117], [-0.004, 1.468, 7.052], [2.001, 2.853, 7.118], [2.001, 4.293, 5.144], [-0.001, 5.677, 1.013], [-0.057, 7.02, 3.051], [2.011, 8.488, 3.071], [2.057, 9.866, 0.95], [-0.002, 5.678, 5.09], [0.001, 7.056, 7.122], [1.999, 8.447, 7.118], [2.0, 9.91, 5.167], [3.999, 0.022, 0.964], [3.999, 1.285, 3.048], [5.978, 2.862, 3.062], [5.994, 4.274, 0.961], [4.011, -0.014, 5.116], [4.001, 1.431, 7.105], [5.991, 2.853, 7.119], [5.991, 4.287, 5.15], [3.998, 5.677, 1.012], [4.065, 7.005, 3.055], [5.993, 8.501, 3.054], [5.92, 9.818, 0.999], [3.998, 5.678, 5.091], [3.994, 7.048, 7.117], [5.991, 8.448, 7.118], [5.994, 9.853, 5.103]]}}, "second_layer": {"material": "Ge", "cell": "four atoms", "unstrained_a_by_Vegards_law_A": 5.65, "mean_strain_in_plane_percent": 0.02, "strain_along_growth_axis_percent": 0.04, "mean_tensile_stress_in_plane_GPa": -0.0, "mean_bond_lengths_A": {"Ge–Ge": 2.447}, "band_gap_eV": {"HSE06": 0.806, "HSE06 with spin–orbit coupling": 0.711}, "HSE06_valleys_above_conduction_edge_eV": {"L": [0.0, 0.0, -0.0, -0.0], "Γ": [0.08], "Δ": [0.24, 0.24, 0.24], "X": [0.44, 0.44, 0.44]}, "r2SCAN_splitting_of_top_two_valence_bands_eV": 0.002, "structure_before_relaxing": {"cell_A": [[3.996, 0.0, 0.0], [0.0, 5.651, 0.0], [0.0, 0.0, 3.995]], "symbols": ["Ge", "Ge", "Ge", "Ge"], "positions_A": [[0.0, 0.0, 0.999], [0.0, 1.413, 2.996], [1.998, 2.826, 2.996], [1.998, 4.238, 0.999]]}, "structure_after_relaxing": {"cell_A": [[3.996, 0.0, 0.0], [0.0, 5.651, 0.0], [0.0, 0.0, 3.997]], "symbols": ["Ge", "Ge", "Ge", "Ge"], "positions_A": [[0.0, 0.0, 0.999], [-0.0, 1.413, 2.998], [1.998, 2.826, 2.998], [1.998, 4.238, 0.999]]}}, "superlattice_before_relaxing": {"cell_A": [[7.992, 0.0, 0.0], [0.0, 11.302, 0.0], [0.0, 0.0, 32.262]], "symbols": ["Cd", "S", "Cd", "S", "Mg", "S", "Mg", "S", "Mg", "S", "Cd", "S", "Mg", "S", "Mg", "S", "Mg", "S", "Cd", "S", "Mg", "S", "Mg", "S", "Mg", "S", "Mg", "S", "Mg", "S", "Mg", "S", "Cd", "S", "Cd", "S", "Mg", "S", "Mg", "S", "Mg", "S", "Cd", "S", "Mg", "S", "Mg", "S", "Mg", "S", "Cd", "S", "Mg", "S", "Mg", "S", "Mg", "S", "Mg", "S", "Mg", "S", "Mg", "S", "Ge", "Ge", "Ge", "Ge", "Ge", "Ge", "Ge", "Ge", "Ge", "Ge", "Ge", "Ge", "Ge", "Ge", "Ge", "Ge", "Ge", "Ge", "Ge", "Ge", "Ge", "Ge", "Ge", "Ge", "Ge", "Ge", "Ge", "Ge", "Ge", "Ge", "Ge", "Ge", "Ge", "Ge", "Ge", "Ge", "Ge", "Ge", "Ge", "Ge", "Ge", "Ge", "Ge", "Ge", "Ge", "Ge", "Ge", "Ge", "Ge", "Ge", "Ge", "Ge", "Ge", "Ge", "Ge", "Ge", "Ge", "Ge", "Ge", "Ge", "Ge", "Ge", "Ge", "Ge"], "positions_A": [[7.971, 11.296, 0.974], [7.99, 1.339, 3.108], [2.015, 2.853, 3.062], [1.999, 4.279, 0.967], [7.979, 11.28, 5.117], [7.988, 1.468, 7.052], [2.001, 2.853, 7.118], [2.001, 4.293, 5.144], [7.991, 5.677, 1.013], [7.935, 7.02, 3.051], [2.011, 8.488, 3.071], [2.057, 9.866, 0.95], [7.99, 5.678, 5.09], [0.001, 7.056, 7.122], [1.999, 8.447, 7.118], [2.0, 9.91, 5.167], [3.999, 0.022, 0.964], [3.999, 1.285, 3.048], [5.978, 2.862, 3.062], [5.994, 4.274, 0.961], [4.011, 11.288, 5.116], [4.001, 1.431, 7.105], [5.991, 2.853, 7.119], [5.991, 4.287, 5.15], [3.998, 5.677, 1.012], [4.065, 7.005, 3.055], [5.993, 8.501, 3.054], [5.92, 9.818, 0.999], [3.998, 5.678, 5.091], [3.994, 7.048, 7.117], [5.991, 8.448, 7.118], [5.994, 9.853, 5.103], [7.971, 11.296, 9.111], [7.99, 1.339, 11.246], [2.015, 2.853, 11.199], [1.999, 4.279, 9.104], [7.979, 11.28, 13.255], [7.988, 1.468, 15.189], [2.001, 2.853, 15.256], [2.001, 4.293, 13.281], [7.991, 5.677, 9.151], [7.935, 7.02, 11.188], [2.011, 8.488, 11.208], [2.057, 9.866, 9.087], [7.99, 5.678, 13.227], [0.001, 7.056, 15.259], [1.999, 8.447, 15.256], [2.0, 9.91, 13.305], [3.999, 0.022, 9.101], [3.999, 1.285, 11.186], [5.978, 2.862, 11.199], [5.994, 4.274, 9.099], [4.011, 11.288, 13.253], [4.001, 1.431, 15.242], [5.991, 2.853, 15.256], [5.991, 4.287, 13.288], [3.998, 5.677, 9.149], [4.065, 7.005, 11.192], [5.993, 8.501, 11.191], [5.92, 9.818, 9.136], [3.998, 5.678, 13.228], [3.994, 7.048, 15.254], [5.991, 8.448, 15.255], [5.994, 9.853, 13.24], [0.0, 0.0, 17.274], [0.0, 1.413, 19.272], [1.998, 2.826, 19.272], [1.998, 4.238, 17.274], [0.0, 0.0, 21.271], [0.0, 1.413, 23.269], [1.998, 2.826, 23.269], [1.998, 4.238, 21.271], [0.0, 0.0, 25.268], [0.0, 1.413, 27.266], [1.998, 2.826, 27.266], [1.998, 4.238, 25.268], [0.0, 0.0, 29.264], [0.0, 1.413, 31.263], [1.998, 2.826, 31.263], [1.998, 4.238, 29.264], [0.0, 5.651, 17.274], [0.0, 7.064, 19.272], [1.998, 8.477, 19.272], [1.998, 9.889, 17.274], [0.0, 5.651, 21.271], [0.0, 7.064, 23.269], [1.998, 8.477, 23.269], [1.998, 9.889, 21.271], [0.0, 5.651, 25.268], [0.0, 7.064, 27.266], [1.998, 8.477, 27.266], [1.998, 9.889, 25.268], [0.0, 5.651, 29.264], [0.0, 7.064, 31.263], [1.998, 8.477, 31.263], [1.998, 9.889, 29.264], [3.996, 0.0, 17.274], [3.996, 1.413, 19.272], [5.994, 2.826, 19.272], [5.994, 4.238, 17.274], [3.996, 0.0, 21.271], [3.996, 1.413, 23.269], [5.994, 2.826, 23.269], [5.994, 4.238, 21.271], [3.996, 0.0, 25.268], [3.996, 1.413, 27.266], [5.994, 2.826, 27.266], [5.994, 4.238, 25.268], [3.996, 0.0, 29.264], [3.996, 1.413, 31.263], [5.994, 2.826, 31.263], [5.994, 4.238, 29.264], [3.996, 5.651, 17.274], [3.996, 7.064, 19.272], [5.994, 8.477, 19.272], [5.994, 9.889, 17.274], [3.996, 5.651, 21.271], [3.996, 7.064, 23.269], [5.994, 8.477, 23.269], [5.994, 9.889, 21.271], [3.996, 5.651, 25.268], [3.996, 7.064, 27.266], [5.994, 8.477, 27.266], [5.994, 9.889, 25.268], [3.996, 5.651, 29.264], [3.996, 7.064, 31.263], [5.994, 8.477, 31.263], [5.994, 9.889, 29.264]]}, "superlattice_after_relaxing": {"cell_A": [[7.992, 0.0, 0.0], [0.0, 11.302, 0.0], [0.0, 0.0, 32.262]], "symbols": ["Cd", "S", "Cd", "S", "Mg", "S", "Mg", "S", "Mg", "S", "Cd", "S", "Mg", "S", "Mg", "S", "Mg", "S", "Cd", "S", "Mg", "S", "Mg", "S", "Mg", "S", "Mg", "S", "Mg", "S", "Mg", "S", "Cd", "S", "Cd", "S", "Mg", "S", "Mg", "S", "Mg", "S", "Cd", "S", "Mg", "S", "Mg", "S", "Mg", "S", "Cd", "S", "Mg", "S", "Mg", "S", "Mg", "S", "Mg", "S", "Mg", "S", "Mg", "S", "Ge", "Ge", "Ge", "Ge", "Ge", "Ge", "Ge", "Ge", "Ge", "Ge", "Ge", "Ge", "Ge", "Ge", "Ge", "Ge", "Ge", "Ge", "Ge", "Ge", "Ge", "Ge", "Ge", "Ge", "Ge", "Ge", "Ge", "Ge", "Ge", "Ge", "Ge", "Ge", "Ge", "Ge", "Ge", "Ge", "Ge", "Ge", "Ge", "Ge", "Ge", "Ge", "Ge", "Ge", "Ge", "Ge", "Ge", "Ge", "Ge", "Ge", "Ge", "Ge", "Ge", "Ge", "Ge", "Ge", "Ge", "Ge", "Ge", "Ge", "Ge", "Ge", "Ge", "Ge"], "positions_A": [[7.962, 11.269, 0.915], [7.992, 1.094, 3.206], [2.007, 2.591, 3.068], [1.998, 4.096, 0.985], [7.982, 11.015, 5.178], [7.99, 1.211, 7.098], [2.014, 2.58, 7.11], [2.008, 4.041, 5.157], [7.988, 5.514, 1.071], [7.932, 6.757, 3.157], [1.999, 8.227, 3.049], [2.022, 9.705, 0.962], [7.988, 5.409, 5.175], [-0.001, 6.823, 7.159], [2.004, 8.197, 7.106], [2.002, 9.652, 5.16], [4.015, -0.186, 1.068], [3.998, 1.046, 3.155], [5.988, 2.595, 3.061], [5.993, 4.089, 0.97], [4.01, 11.025, 5.185], [4.003, 1.16, 7.161], [5.984, 2.58, 7.11], [5.988, 4.028, 5.159], [3.999, 5.517, 1.069], [4.063, 6.763, 3.151], [6.001, 8.226, 3.072], [5.964, 9.637, 1.036], [4.003, 5.419, 5.167], [3.999, 6.812, 7.155], [5.989, 8.208, 7.107], [5.994, 9.605, 5.104], [7.975, 11.046, 9.163], [7.994, 1.098, 11.296], [2.017, 2.611, 11.15], [2.002, 4.036, 9.068], [7.981, 11.008, 13.285], [7.992, 1.214, 15.252], [2.0, 2.646, 15.208], [2.003, 4.053, 13.226], [7.989, 5.417, 9.153], [7.934, 6.738, 11.205], [2.011, 8.203, 11.159], [2.061, 9.614, 9.07], [7.987, 5.41, 13.254], [-0.002, 6.881, 15.251], [1.998, 8.301, 15.234], [2.002, 9.66, 13.226], [4.012, -0.255, 9.151], [3.999, 1.042, 11.208], [5.979, 2.613, 11.154], [5.996, 4.024, 9.066], [4.012, 11.018, 13.253], [3.999, 1.213, 15.233], [5.995, 2.644, 15.226], [5.994, 4.034, 13.241], [4.005, 5.418, 9.155], [4.065, 6.721, 11.217], [5.991, 8.204, 11.155], [5.93, 9.555, 9.133], [4.005, 5.411, 13.271], [4.0, 6.886, 15.26], [5.996, 8.314, 15.203], [5.995, 9.612, 13.142], [0.0, 0.102, 17.379], [-0.0, 1.705, 19.244], [1.998, 3.116, 19.274], [1.999, 4.351, 17.172], [-0.001, 0.265, 21.234], [-0.002, 1.685, 23.233], [1.996, 3.097, 23.277], [1.997, 4.505, 21.28], [-0.003, 0.271, 25.228], [-0.004, 1.678, 27.222], [1.994, 3.09, 27.274], [1.995, 4.511, 25.276], [-0.003, 0.274, 29.216], [-0.007, 1.618, 31.242], [2.027, 2.957, 31.146], [1.998, 4.535, 29.26], [0.001, 5.747, 17.372], [0.001, 7.352, 19.24], [1.999, 8.765, 19.278], [1.997, 10.012, 17.184], [-0.001, 5.918, 21.238], [-0.002, 7.336, 23.24], [1.997, 8.748, 23.278], [1.997, 10.155, 21.282], [-0.002, 5.926, 25.242], [-0.002, 7.333, 27.243], [1.994, 8.749, 27.277], [1.995, 10.162, 25.275], [-0.002, 5.946, 29.253], [0.002, 7.191, 31.35], [2.002, 8.575, 31.143], [2.002, 10.177, 29.278], [3.997, 0.101, 17.371], [3.996, 1.704, 19.241], [5.994, 3.117, 19.279], [5.994, 4.354, 17.18], [3.995, 0.265, 21.236], [3.995, 1.684, 23.239], [5.992, 3.098, 23.277], [5.993, 4.506, 21.282], [3.994, 0.271, 25.241], [3.993, 1.68, 27.24], [5.991, 3.091, 27.272], [5.992, 4.512, 25.274], [3.992, 0.298, 29.254], [3.998, 1.529, 31.365], [5.96, 2.963, 31.131], [5.986, 4.543, 29.253], [3.996, 5.747, 17.376], [3.995, 7.351, 19.242], [5.993, 8.763, 19.269], [5.996, 10.01, 17.173], [3.995, 5.917, 21.237], [3.994, 7.335, 23.237], [5.992, 8.748, 23.278], [5.993, 10.153, 21.277], [3.994, 5.924, 25.237], [3.992, 7.339, 27.23], [5.991, 8.748, 27.287], [5.992, 10.16, 25.279], [3.99, 5.948, 29.23], [3.989, 7.174, 31.333], [5.985, 8.567, 31.163], [5.983, 10.176, 29.294]]}, "run_times": ["r²SCAN+rVV10 relaxation of a strained layer in VASP, 2 runs (4 to 32 atoms): 121 to 4,080 s each on 16 vCPUs (AMD EPYC).", "r²SCAN and HSE06 levels of a strained layer in VASP, 2 runs (4 to 32 atoms): 413 to 1,208 s each on 16 vCPUs (AMD EPYC).", "r²SCAN levels of a strained layer, without and with spin–orbit coupling, in VASP, 2 runs (4 to 32 atoms): 45 to 487 s each on 16 vCPUs (AMD EPYC).", "r²SCAN relaxation of the superlattice in VASP (128 atoms): 3,706 s on 60 vCPUs (AMD EPYC)."]}